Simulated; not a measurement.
{"formula": "NaLaCu2P2", "space_group": "P-3m1", "property": "electric field gradients and quadrupole couplings", "method": {"name": "r²SCAN", "program": "dft", "known_error": "In our tests on 74 crystals, 83 quadrupole couplings of various elements lay typically 10% from the measured ones, and within 25% four times in five, though small ones can be far off."}, "notes": ["The gradients are for atoms at rest. Vzz is the tensor's principal value of largest size. A coupling is the size of eQVzz/h, for the isotope's tabulated quadrupole moment Q (Stone, IAEA, INDC(NDS)-0833, 2021)."], "caution": "Some of these results are doubtful; see the notes after them.", "structure": {"cell": {"a": 4.057, "c": 8.028}, "sites": [["Na", "1a", 0, 0, 0], ["La", "1b", 0, 0, 0.5], ["Cu", "2d", "1/3", "2/3", 0.2388], ["P", "2d", "1/3", "2/3", 0.7426]], "relaxed_in": "r²SCAN", "starting_structure": "a calculated one, made by putting other elements into a structure from the Materials Project or the Crystallography Open Database and relaxing it with the learned potential PET-OMat"}, "values": {"sites": {"Na": {"Vzz_1e21_V_per_m2": -0.35, "asymmetry": 0.0, "isotope": "23Na", "quadrupole_coupling_size_MHz": 0.873, "highest_NQR_line_MHz": 0.437}, "La": {"Vzz_1e21_V_per_m2": -0.85, "asymmetry": 0.0, "isotope": "139La", "quadrupole_coupling_size_MHz": 4.23, "highest_NQR_line_MHz": 0.906}, "Cu": {"Vzz_1e21_V_per_m2": 10.2, "asymmetry": 0.0, "Vzz_axis": "along c", "isotope": "63Cu", "quadrupole_coupling_size_MHz": 54.4, "highest_NQR_line_MHz": 27.2}, "P": {"Vzz_1e21_V_per_m2": -1.48, "asymmetry": 0.0}}}, "ground_state": {"method": "r²SCAN", "program": "dft", "energy_above_hull_meV_per_atom": 0, "magnetic_order": "none"}, "notes_on_the_results": {"notes": ["By Löwdin's projections, Cu's d orbitals hold 9.73 electrons, and dxy + dx²−y² − (dxz + dyz)/2 − dz² is −0.04, with z along the axis of Vzz. These counts move charge from anions to cations, so they compare only between sites with like neighbours, and to about 0.03 electron. A positive imbalance makes Vzz more positive, but uneven p orbitals, which aren't counted, often outweigh it.", "At Na, La and P, a coarser mesh of k-points may change the gradient by up to a quarter, or by 0.04 × 10²¹ V/m² where it is small."]}, "run_times": {"this_property": ["r²SCAN single point with electric field gradients (6 atoms, 4,000 k-points): 34 s on 16 vCPUs (Intel Xeon).", "r²SCAN single point with electric field gradients (6 atoms, 1,944 k-points): 26 s on 4 vCPUs (Intel Xeon).", "r²SCAN single point (6 atoms, 882 k-points): 20 s on 4 vCPUs (Intel Xeon).", "Together these used 12 vCPU-minutes."]}}